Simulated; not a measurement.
{"formula": "Y5NS4", "space_group": "I4/mmm", "property": "orbital make-up of the electronic states", "method": {"name": "r²SCAN, with Löwdin's projections of the states", "program": "our DFT code", "known_error": "In our tests on 61 crystals, our DFT code and VASP agreed within 0.05 eV on a centre and 1 point on a share nine times in ten, but another choice of orbitals often changes a share by 10 to 60% of itself, and typically moves a centre by 0.1 eV, or by 0.3 for an early metal's d and 0.7 for a metal's p."}, "notes": ["Our DFT code projects the states on free atoms' orbitals, made orthogonal by Löwdin's method, and our own script averages over energy, so counts and shares are approximate.", "A shell's centre is the mean energy of the middle 80% of its filled states, over all its element's atoms, and its marks are the means around their 10% and 90% points. Its count includes its share of the bonds, so a formally empty shell has one too.", "What a shell has below the lowest energy that is counted, as in the 2s bands of N, O and F, is left out, so its count can be short.", "Energies are from the Fermi level, and states are counted down to −12 eV. A shell may have gaps between its marks, so its centre is a mean and needn't be a level. Weight in a distant band can pull a mark far out, and the centre too.", "Densities of states are of both spins, and are converged to about 5%, except beside narrow peaks and in dips. Those at the Fermi level are averaged over about 0.1 eV, so beside a steep edge they take in its tail.", "The rest of the states lies in shells that aren't named, such as most elements' outer s, or in no orbital, as between the atoms. Most metals' empty p shells aren't projected on, so their neighbours' counts and shares take in part of that weight.", "The d shell of Y is wide enough to take in part of the neighbours' states, so its weight in the filled states and at the Fermi level can be too high."], "values": {"filled_shells": {"Y 4d": {"electrons_per_atom": 1.9, "centre_eV": -3.56, "lower_mark_eV": -6.3, "upper_mark_eV": -0.3}, "N 2p": {"electrons_per_atom": 4.1, "centre_eV": -3.66, "lower_mark_eV": -4.4, "upper_mark_eV": -3.2}, "S 3p": {"electrons_per_atom": 4.6, "centre_eV": -5.48, "lower_mark_eV": -6.6, "upper_mark_eV": -4.5}}, "states_at_the_fermi_level_per_eV_per_atom": 0.33, "mean_states_per_eV_per_atom_in_ranges_from_the_fermi_level": {"−1.5 to 0 eV": 0.24, "−0.3 to 0 eV": 0.33, "0 to 0.3 eV": 0.39, "0 to 1.5 eV": 0.48}, "shares_at_the_fermi_level_percent": {"Y 4d": 83, "S 3p": 8, "N 2p": 2, "the rest": 7}, "states_at_the_fermi_level_per_eV_per_atom_of_its_element": {"Y 4d": 0.55, "N 2p": 0.059, "S 3p": 0.07}}, "structure": {"cell": {"a": 3.831, "c": 27.206}, "sites": [["Y", "2a", 0, 0, 0], ["Y", "4e", 0, 0, 0.2023], ["Y", "4e", 0, 0, 0.4146], ["N", "2b", 0, 0, 0.5], ["S", "4e", 0, 0, 0.0992], ["S", "4e", 0, 0, 0.3048]], "relaxed_in": "r²SCAN", "starting_structure": "a calculated one from the Alexandria database"}, "ground_state": {"method": "r²SCAN", "program": "our DFT code", "energy_above_hull_meV_per_atom": 68, "magnetic_order": "none"}, "notes_on_the_results": {"notes": ["Within 1.5 eV of the Fermi level the density of states, per eV and atom and averaged over about 0.1 eV, is highest (0.77) at the upper end of that range. Within 1.5 eV of the Fermi level it is lowest (0.11) at the lower end of that range."]}, "run_times": {"this_property": ["Our DFT code, r²SCAN single point with density of states (10 atoms, 9×9×9 k-mesh, 17×17×17 k-mesh for the density of states): 24 s on 16 vCPUs (AMD EPYC)."]}}